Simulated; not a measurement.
{"subject": "A step of wet etching: the Si–O bond of Si(OH)₂–O in the ring Si(OH)₂O(SiH₂O)₃, attacked in water by water, helped by H₃PO₄, with 3 further water molecules", "context": "The cluster is a free molecule that stands for one site of SiO₂, with no lattice to hold it. The etchant is met in hot phosphoric acid. Clusters and etchants are crossed systematically, so this needn't be a workable etch, and one step's rate isn't a film's etch rate.", "cluster_smiles": "O[Si:1]1(O)O[SiH2]O[SiH2]O[SiH2][O:2]1", "etchant_smiles": "[OH2:3].OP(O)(O)=O", "numbered_atoms": "1 is the centre, 2 leaves it, and 3 or an atom like it attacks. Protons on N, O, S and halogens are free to move, so the names are of the starting forms.", "total_charge": 0, "method": {"search": "A learned potential (OrbMol-v2), with a correction for the solvent that we fitted to DFT, searched at random for the complexes, intermediates and saddles, with protons passing directly or by way of the other molecules. It kept only paths on which the named etchant breaks the named bond, though a water may bind the centre too, and which leave the cluster's other bonds whole. So an attack by another of the molecules, on another bond or on a capping group may be faster. Most of that search ran on a quicker network that we taught to copy the potential, which then refined the lowest. All structures are closed shells, so no path by way of radicals, or of the solid's own electrons and holes, was searched.", "structures_and_vibrations": "B3LYP-D4 in PySCF, in a C-PCM continuum of water with SMD's radii (but at least 2 Å for metals), then converged the lowest candidates, followed each saddle downhill to both its ends by relaxations in short steps, and gave the vibrations, by differences of its forces. Its basis is def2-SVP on H to F, and def2-TZVP on heavier atoms without the main groups' f functions, with diffuse functions on N, chalcogens and halogens. Every structure, vibration and energy here is from DFT or beyond. ", "energies": "Final energies are single points by PySCF, in the def2-TZVPD basis with density fitting, in SMD's continuum of water at 25 °C, with SMD18's radii for Br and I and at least 2 Å for each metal. Elements past Kr have def2's scalar-relativistic core potentials, and there is no other relativity, no spin–orbit coupling and no counterpoise correction. The second continuum is C-PCM, with 1.2 times the van der Waals radii (1.32 Å for H, and at least 2.4 Å for metals) and no surface tensions. The values in a vacuum are on the same structures. There most ions with two or more negative charges don't bind their last electrons, which only the basis holds in. CCSD(T) is a composite estimate of its basis limit in a vacuum, with ωB97M-V's solvation energy added: Hartree–Fock in quadruple zeta, MP2's correlation extrapolated from triple and quadruple zeta (both by PySCF), and Psi4's DLPNO-CCSD(T) less its local MP2 in triple zeta, with its normal cut-offs, but for a tight one on pairs and looser ones on triples. The bases are jun-cc-pV(n+d)Z for H, B to F and Al to Cl, cc-pwCVnZ for the d block, and aug-cc-pwCVnZ less its highest diffuse shell for the heavier p block, with core potentials from Cu on. The d block's outer cores and the heavier p block's d shells are correlated, and other cores are frozen. On 14 small reactions of ours, the local approximation was 0.014 eV (0.6% of their mean size) from canonical CCSD(T) on average, and at most 0.04 eV (3%), and bound every complex a little too weakly. ωB97M-V was repeated in def2-QZVPPD, as a check of the basis. Psi4 repeated ωB97M-V as a second code, with PCMSolver's IEF-PCM on the same spheres, in the median of five tilings. It began from PySCF's orbitals in a small basis, and took from PySCF SMD's surface tensions and any core potentials' integrals.", "charges_and_bond_orders": "Charges, Wiberg's bond orders (both in intrinsic atomic orbitals) and frontier levels are ωB97M-V's in SMD. Atoms are numbered by their lines in that point's own structure, and angles are in degrees.", "free_energies": "A free energy adds to each method's energy the zero-point and thermal terms of a rigid rotor and harmonic oscillator, with Grimme's free-rotor entropy for soft modes, at 1 mol/L. Each state is the lowest arrangement that was found for it, with no symmetry number or entropy of conformers, so values are for one bond. Changes of conformer and of hydrogen bonds, the moves of protons away from an intermediate's centre or within the reactants' and products' complexes, and a metal's uptake of water are all taken to be fast.", "barriers_and_rates": "The barrier is the largest rise in free energy along the path, from the separate reactants, their complex, or any intermediate that is reached before that rise's top. B3LYP-D4, with estimated thermal terms, judges which minima off the path are so reached. But where such a minimum seemed deep enough to raise the barrier, and its way in lay within about 30 kJ/mol of that top, ωB97M-V at 25 °C settles it for all methods. Every method's barrier is along the path that is lowest by ωB97M-V, which needn't be its own lowest. Rates are Eyring's, with no tunnelling or recrossing. The continuum is that of pure water at 25 °C at every temperature, which is a rough stand-in for a hot or concentrated bath, and its own entropy is counted in the energy. Bringing molecules together costs a gas's entropy here, so a barrier from the separate reactants probably grows too fast with temperature, by roughly 15 kJ/mol in 100 K, and these rates give no reliable activation energy."}, "known_errors": "These calculations missed their check against measurements, in every method. On 31 measured rates of molecules in water, ωB97M-V's barriers are 13 kJ/mol (17%) off on average, which is over a hundredfold in rate. It orders 49 of 53 clearly different pairs of molecules' rates rightly, but its differences are about as far off as the measured ones are large. Against 19 etch rates of Si, Ge and their compounds, each taken as one site's barrier, it's 27 kJ/mol (30%) off, and orders only 16 of 21 clear pairs rightly, so it doesn't predict selectivities. Its 22 activation energies are 30 kJ/mol (51%) too low on average. No molecule tested an oxidation, fluoride's attack on Si, or any bond of Si or Ge but Si–O, and nothing tested HfO₂, ZrO₂, a low-k film or any III–V compound but AlN. For Si–O bonds, ωB97M-V's barriers are 13 kJ/mol (19%) too high on average for four methylsiloxanes with H₃O⁺ and OH⁻, but 30 (30%) too low against six etch rates of silica. Water's own path also runs in such a bath, so a barrier above water's doesn't mean that this etchant slows the step. In our own tests, three new searches in place of the one, with an earlier and less thorough way of following them up, moved 102 barriers by 4 kJ/mol (6%) on average, 13 of them by over 10, and by at most 26. Converging and vibrating the structures again in a triple-zeta basis on every atom moved 21 smaller cases' barriers by 1.2 kJ/mol (1.4%) on average, and by at most 4. The forces leave out the grid's response. Adding it, on a finer grid, moved 34 structures' free energies by 0.3 kJ/mol on average (0.4% of a typical barrier), and by at most 3.", "separate_reactants": {"about": "The zero of every level is the cluster alone at 1 mol/L, and the etchant together with its waters at 1 mol/L, each in the continuum.", "cluster": {"centre": "Si2", "centre's_charge": 1.97, "centre's_neighbours": [{"atoms": "Si2–O10", "group": "O(Si), which leaves", "length_ang": 1.622, "bond_order": 0.71, "charge": -1.02, "hydrogen_bonds_accepted": 0}, {"atoms": "Si2–O1", "group": "OH", "length_ang": 1.634, "bond_order": 0.75, "charge": -0.91, "hydrogen_bonds_accepted": 0, "angle_from_the_leaving_atom": 105}, {"atoms": "Si2–O3", "group": "OH", "length_ang": 1.631, "bond_order": 0.76, "charge": -0.91, "hydrogen_bonds_accepted": 0, "angle_from_the_leaving_atom": 111}, {"atoms": "Si2–O4", "group": "O(Si)", "length_ang": 1.618, "bond_order": 0.72, "charge": -1.02, "hydrogen_bonds_accepted": 0, "angle_from_the_leaving_atom": 111}], "highest_filled_eV": -10.744, "lowest_empty_eV": 0.69, "imaginary_modes_counted_as_real_per_cm": ["8i"]}, "etchant_with_its_waters": {"molecules": "H₃PO₄ + 4 H₂O", "highest_filled_eV": -11.133}}, "mechanism": "associative: the centre takes a new group, and the bond breaks afterwards", "lowest_path_found": [{"point": "the reactants' complex", "molecules": "Si₄H₈O₆ + H₃PO₄ + 4 H₂O", "free_energy_at_25_C_kJ_per_mol": {"ωB97M-V": 23.1, "PBE0-D3(BJ)": 15.7, "r²SCAN-D4": 16.5, "LC-ωPBE-D3(BJ)": 20.4, "ωB97M-V in C-PCM": 29.5}, "energy_without_thermal_terms_by_ωB97M-V_kJ_per_mol": -47.8, "centre": "Si2", "centre's_charge": 1.95, "centre's_neighbours": [{"atoms": "Si2–O10", "group": "O(Si), which leaves", "length_ang": 1.625, "bond_order": 0.72, "charge": -1.01, "hydrogen_bonds_accepted": 0}, {"atoms": "Si2–O1", "group": "OH", "length_ang": 1.625, "bond_order": 0.78, "charge": -0.9, "hydrogen_bonds_accepted": 0, "angle_from_the_leaving_atom": 112}, {"atoms": "Si2–O3", "group": "OH", "length_ang": 1.634, "bond_order": 0.74, "charge": -0.89, "hydrogen_bonds_accepted": 1, "angle_from_the_leaving_atom": 106}, {"atoms": "Si2–O4", "group": "O(Si)", "length_ang": 1.629, "bond_order": 0.71, "charge": -1.01, "hydrogen_bonds_accepted": 0, "angle_from_the_leaving_atom": 109}]}, {"point": "saddle 1", "what": "Between the two ends of its descents, Si2–O18 forms and H35 moves from O18 to O19.", "unstable_mode_per_cm": "463i", "that_mode_mostly_changes": ["O18–H35", "O19–H35"], "free_energy_at_25_C_kJ_per_mol": {"ωB97M-V": 80.2, "PBE0-D3(BJ)": 78.7, "r²SCAN-D4": 68.5, "LC-ωPBE-D3(BJ)": 76.7, "ωB97M-V in C-PCM": 79.5}, "energy_without_thermal_terms_by_ωB97M-V_kJ_per_mol": 6.7, "note": "By ωB97M-V, with the thermal terms, it lies under a neighbouring minimum, and so is no barrier from that side.", "centre": "Si2", "centre's_charge": 1.86, "centre's_neighbours": [{"atoms": "Si2–O10", "group": "O(Si), which leaves", "length_ang": 1.779, "bond_order": 0.51, "charge": -0.99, "hydrogen_bonds_accepted": 1}, {"atoms": "Si2–O1", "group": "OH", "length_ang": 1.692, "bond_order": 0.67, "charge": -0.84, "hydrogen_bonds_accepted": 1, "angle_from_the_leaving_atom": 88}, {"atoms": "Si2–O3", "group": "OH", "length_ang": 1.664, "bond_order": 0.72, "charge": -0.89, "hydrogen_bonds_accepted": 0, "angle_from_the_leaving_atom": 90}, {"atoms": "Si2–O4", "group": "O(Si)", "length_ang": 1.654, "bond_order": 0.66, "charge": -1.02, "hydrogen_bonds_accepted": 0, "angle_from_the_leaving_atom": 92}, {"atoms": "Si2–O18", "group": "OH", "length_ang": 1.839, "bond_order": 0.48, "charge": -0.8, "hydrogen_bonds_accepted": 1, "angle_from_the_leaving_atom": 178}], "other_changing_bonds": [{"atoms": "O18–H35", "length_ang": 1.271, "bond_order": 0.37}, {"atoms": "O19–H35", "length_ang": 1.157, "bond_order": 0.47}]}, {"point": "intermediate 1", "what": "an adduct", "molecules": "Si₄H₉O₇⁻ + H₃PO₄ + H₃O⁺ + 2 H₂O", "free_energy_at_25_C_kJ_per_mol": {"ωB97M-V": 93.9, "PBE0-D3(BJ)": 86.7, "r²SCAN-D4": 84.4, "LC-ωPBE-D3(BJ)": 87.6, "ωB97M-V in C-PCM": 105.3}, "energy_without_thermal_terms_by_ωB97M-V_kJ_per_mol": 6.5, "centre": "Si2", "centre's_charge": 1.86, "centre's_neighbours": [{"atoms": "Si2–O10", "group": "O(Si), which leaves", "length_ang": 1.735, "bond_order": 0.58, "charge": -1.02, "hydrogen_bonds_accepted": 0}, {"atoms": "Si2–O1", "group": "OH", "length_ang": 1.682, "bond_order": 0.7, "charge": -0.88, "hydrogen_bonds_accepted": 1, "angle_from_the_leaving_atom": 91}, {"atoms": "Si2–O3", "group": "OH", "length_ang": 1.826, "bond_order": 0.48, "charge": -0.8, "hydrogen_bonds_accepted": 2, "angle_from_the_leaving_atom": 179}, {"atoms": "Si2–O4", "group": "O(Si)", "length_ang": 1.693, "bond_order": 0.61, "charge": -0.99, "hydrogen_bonds_accepted": 1, "angle_from_the_leaving_atom": 94}, {"atoms": "Si2–O18", "group": "OH", "length_ang": 1.695, "bond_order": 0.67, "charge": -0.85, "hydrogen_bonds_accepted": 1, "angle_from_the_leaving_atom": 94}]}, {"point": "saddle 2", "what": "Between the two ends of its descents, H32 moves from O15 to O10.", "unstable_mode_per_cm": "583i", "that_mode_mostly_changes": ["O15–H32", "O10–H32"], "free_energy_at_25_C_kJ_per_mol": {"ωB97M-V": 87.8, "PBE0-D3(BJ)": 84.5, "r²SCAN-D4": 74.1, "LC-ωPBE-D3(BJ)": 82.9, "ωB97M-V in C-PCM": 88.8}, "energy_without_thermal_terms_by_ωB97M-V_kJ_per_mol": 15.7, "note": "By ωB97M-V, with the thermal terms, it lies under a neighbouring minimum, and so is no barrier from that side.", "centre": "Si2", "centre's_charge": 1.86, "centre's_neighbours": [{"atoms": "Si2–O10", "group": "OH(Si), which leaves", "length_ang": 1.888, "bond_order": 0.41, "charge": -0.9, "hydrogen_bonds_accepted": 0}, {"atoms": "Si2–O1", "group": "OH", "length_ang": 1.686, "bond_order": 0.68, "charge": -0.85, "hydrogen_bonds_accepted": 1, "angle_from_the_leaving_atom": 85}, {"atoms": "Si2–O3", "group": "OH", "length_ang": 1.66, "bond_order": 0.72, "charge": -0.89, "hydrogen_bonds_accepted": 0, "angle_from_the_leaving_atom": 86}, {"atoms": "Si2–O4", "group": "O(Si)", "length_ang": 1.648, "bond_order": 0.67, "charge": -1.02, "hydrogen_bonds_accepted": 0, "angle_from_the_leaving_atom": 89}, {"atoms": "Si2–O18", "group": "OH", "length_ang": 1.764, "bond_order": 0.56, "charge": -0.86, "hydrogen_bonds_accepted": 1, "angle_from_the_leaving_atom": 177}], "other_changing_bonds": [{"atoms": "O10–H32", "length_ang": 1.184, "bond_order": 0.43}, {"atoms": "O15–H32", "length_ang": 1.229, "bond_order": 0.4}]}, {"point": "intermediate 2", "what": "an adduct", "molecules": "Si₄H₁₀O₇ + H₂PO₄⁻ + H₃O⁺ + 2 H₂O", "free_energy_at_25_C_kJ_per_mol": {"ωB97M-V": 93.1, "PBE0-D3(BJ)": 92.4, "r²SCAN-D4": 84.0, "LC-ωPBE-D3(BJ)": 90.5, "ωB97M-V in C-PCM": 96.7}, "energy_without_thermal_terms_by_ωB97M-V_kJ_per_mol": 13.8, "centre": "Si2", "centre's_charge": 1.88, "centre's_neighbours": [{"atoms": "Si2–O10", "group": "OH(Si), which leaves", "length_ang": 2.008, "bond_order": 0.32, "charge": -0.85, "hydrogen_bonds_accepted": 0}, {"atoms": "Si2–O1", "group": "OH", "length_ang": 1.673, "bond_order": 0.7, "charge": -0.86, "hydrogen_bonds_accepted": 1, "angle_from_the_leaving_atom": 83}, {"atoms": "Si2–O3", "group": "OH", "length_ang": 1.653, "bond_order": 0.73, "charge": -0.89, "hydrogen_bonds_accepted": 0, "angle_from_the_leaving_atom": 83}, {"atoms": "Si2–O4", "group": "O(Si)", "length_ang": 1.636, "bond_order": 0.68, "charge": -1.01, "hydrogen_bonds_accepted": 0, "angle_from_the_leaving_atom": 86}, {"atoms": "Si2–O18", "group": "OH", "length_ang": 1.736, "bond_order": 0.6, "charge": -0.87, "hydrogen_bonds_accepted": 1, "angle_from_the_leaving_atom": 178}]}, {"point": "saddle 3", "what": "Between the two ends of its descents, Si2–O10 breaks.", "unstable_mode_per_cm": "101i", "that_mode_mostly_changes": ["Si2–O10"], "free_energy_at_25_C_kJ_per_mol": {"ωB97M-V": 93.7, "PBE0-D3(BJ)": 94.5, "r²SCAN-D4": 86.1, "LC-ωPBE-D3(BJ)": 93.3, "ωB97M-V in C-PCM": 98.9}, "energy_without_thermal_terms_by_ωB97M-V_kJ_per_mol": 14.6, "centre": "Si2", "centre's_charge": 1.89, "centre's_neighbours": [{"atoms": "Si2–O10", "group": "OH(Si), which leaves", "length_ang": 2.166, "bond_order": 0.24, "charge": -0.86, "hydrogen_bonds_accepted": 0}, {"atoms": "Si2–O1", "group": "OH", "length_ang": 1.663, "bond_order": 0.71, "charge": -0.86, "hydrogen_bonds_accepted": 1, "angle_from_the_leaving_atom": 81}, {"atoms": "Si2–O3", "group": "OH", "length_ang": 1.646, "bond_order": 0.74, "charge": -0.88, "hydrogen_bonds_accepted": 0, "angle_from_the_leaving_atom": 80}, {"atoms": "Si2–O4", "group": "O(Si)", "length_ang": 1.627, "bond_order": 0.7, "charge": -1.01, "hydrogen_bonds_accepted": 0, "angle_from_the_leaving_atom": 83}, {"atoms": "Si2–O18", "group": "OH", "length_ang": 1.713, "bond_order": 0.62, "charge": -0.87, "hydrogen_bonds_accepted": 1, "angle_from_the_leaving_atom": 178}]}, {"point": "the products' complex", "molecules": "Si₄H₁₀O₇ + H₃PO₄ + 3 H₂O", "free_energy_at_25_C_kJ_per_mol": {"ωB97M-V": 24.5, "PBE0-D3(BJ)": 19.2, "r²SCAN-D4": 16.6, "LC-ωPBE-D3(BJ)": 22.8, "ωB97M-V in C-PCM": 23.1}, "energy_without_thermal_terms_by_ωB97M-V_kJ_per_mol": -37.8, "centre": "Si2", "centre's_charge": 1.94, "centre's_neighbours": [{"atoms": "Si2–O10", "group": "OH(Si), which leaves", "length_ang": 4.319, "bond_order": 0, "charge": -0.9, "hydrogen_bonds_accepted": 1}, {"atoms": "Si2–O1", "group": "OH", "length_ang": 1.619, "bond_order": 0.78, "charge": -0.92, "hydrogen_bonds_accepted": 0}, {"atoms": "Si2–O3", "group": "OH", "length_ang": 1.623, "bond_order": 0.78, "charge": -0.93, "hydrogen_bonds_accepted": 0}, {"atoms": "Si2–O4", "group": "O(Si)", "length_ang": 1.629, "bond_order": 0.71, "charge": -1.02, "hydrogen_bonds_accepted": 0}, {"atoms": "Si2–O17", "group": "OH", "length_ang": 1.651, "bond_order": 0.71, "charge": -0.88, "hydrogen_bonds_accepted": 1}]}], "barrier": {"at_25_C_kJ_per_mol": {"ωB97M-V": 93.9, "PBE0-D3(BJ)": 94.5, "r²SCAN-D4": 86.1, "LC-ωPBE-D3(BJ)": 93.3, "ωB97M-V in C-PCM": 105.3}, "range_over_the_methods_kJ_per_mol": 19.2, "that_range_as_percent_of_ωB97M-V's_barrier": 20, "by_ωB97M-V_it_runs": "from the separate reactants to intermediate 1", "its_parts_by_ωB97M-V_kJ_per_mol": {"energy_in_a_vacuum": 3.9, "the_continuum": 2.7, "zero_point_energy": 19.6, "thermal_enthalpy": -6.7, "minus_T_times_entropy": 74.5}, "the_same_rise_by_the_structures'_B3LYP-D4_kJ_per_mol": 91.2, "the_same_rise_in_repeats_kJ_per_mol": {"ωB97M-V/def2-QZVPPD": 99.8, "ωB97M-V by Psi4": 94.6}}, "rates": [{"celsius": 25, "barrier_by_ωB97M-V_kJ_per_mol": 93.9, "log10_of_the_rate_per_second_with_1_mol_per_L_of_etchant": {"ωB97M-V": -3.7, "PBE0-D3(BJ)": -3.8, "r²SCAN-D4": -2.3, "LC-ωPBE-D3(BJ)": -3.6, "ωB97M-V in C-PCM": -5.7}, "log10_of_the_dilute_rate_constant_from_the_separate_reactants_by_ωB97M-V_L_per_mol_s": -3.7}, {"celsius": 80, "barrier_by_ωB97M-V_kJ_per_mol": 107.6, "log10_of_the_rate_per_second_with_1_mol_per_L_of_etchant": {"ωB97M-V": -3.1, "PBE0-D3(BJ)": -3.1, "r²SCAN-D4": -1.8, "LC-ωPBE-D3(BJ)": -2.9, "ωB97M-V in C-PCM": -4.7}}, {"celsius": 160, "barrier_by_ωB97M-V_kJ_per_mol": 127.6, "log10_of_the_rate_per_second_with_1_mol_per_L_of_etchant": {"ωB97M-V": -2.4, "PBE0-D3(BJ)": -2.4, "r²SCAN-D4": -1.4, "LC-ωPBE-D3(BJ)": -2.3, "ωB97M-V in C-PCM": -3.8}}], "another_path": {"mechanism": "associative: the centre takes a new group, and the bond breaks afterwards", "points": ["the reactants' complex", "saddle 1", "intermediate 1", {"point": "saddle 4", "what": "Between the two ends of its descents, Si2–O10 breaks and H32 moves from O15 to O10.", "unstable_mode_per_cm": "528i", "that_mode_mostly_changes": ["O15–H32", "O10–H32"], "free_energy_at_25_C_kJ_per_mol": {"ωB97M-V": 88.7, "PBE0-D3(BJ)": 85.4, "r²SCAN-D4": 75.5, "LC-ωPBE-D3(BJ)": 83.7, "ωB97M-V in C-PCM": 94.2}, "energy_without_thermal_terms_by_ωB97M-V_kJ_per_mol": 15.8, "note": "By ωB97M-V, with the thermal terms, it lies under a neighbouring minimum, and so is no barrier from that side.", "centre": "Si2", "centre's_charge": 1.86, "centre's_neighbours": [{"atoms": "Si2–O10", "group": "OH(Si), which leaves", "length_ang": 1.894, "bond_order": 0.4, "charge": -0.9, "hydrogen_bonds_accepted": 0}, {"atoms": "Si2–O1", "group": "OH", "length_ang": 1.682, "bond_order": 0.69, "charge": -0.85, "hydrogen_bonds_accepted": 1, "angle_from_the_leaving_atom": 85}, {"atoms": "Si2–O3", "group": "OH", "length_ang": 1.659, "bond_order": 0.72, "charge": -0.89, "hydrogen_bonds_accepted": 0, "angle_from_the_leaving_atom": 86}, {"atoms": "Si2–O4", "group": "O(Si)", "length_ang": 1.657, "bond_order": 0.66, "charge": -1.02, "hydrogen_bonds_accepted": 0, "angle_from_the_leaving_atom": 88}, {"atoms": "Si2–O18", "group": "OH", "length_ang": 1.762, "bond_order": 0.57, "charge": -0.86, "hydrogen_bonds_accepted": 1, "angle_from_the_leaving_atom": 177}], "other_changing_bonds": [{"atoms": "O10–H32", "length_ang": 1.175, "bond_order": 0.44}, {"atoms": "O15–H32", "length_ang": 1.238, "bond_order": 0.39}]}, "the products' complex"], "barrier_at_25_C_kJ_per_mol": {"ωB97M-V": 93.9, "PBE0-D3(BJ)": 86.7, "r²SCAN-D4": 84.4, "LC-ωPBE-D3(BJ)": 87.6, "ωB97M-V in C-PCM": 105.3}}, "net_reaction": {"about": "That bond's reaction with the neutral reagent, between separate molecules in the continuum with no explicit water, each at 1 mol/L but for water, which is pure. Against eight measured equilibria, ωB97M-V's net reactions are 28 kJ/mol (109%) too favourable for the four in which HF replaces a borate's OH, and 6 (47%) off on average for the rest.", "smiles": "O + O[Si]1(O)O[SiH2]O[SiH2]O[SiH2]O1 >> O[SiH2]O[SiH2]O[SiH2]O[Si](O)(O)O", "free_energy_at_25_C_kJ_per_mol": {"ωB97M-V": 27.7, "PBE0-D3(BJ)": 26.9, "r²SCAN-D4": 25.2, "LC-ωPBE-D3(BJ)": 29.2, "CCSD(T)": 32.8, "ωB97M-V in C-PCM": 27.3}, "energy_without_thermal_terms_by_ωB97M-V_kJ_per_mol": -7.5}, "other_saddles_or_held_points": {"about": "These are the structures' own B3LYP-D4 energies, with no thermal terms, above the reactants' complex. None is on the paths above.", "list": [{"between": ["the reactants' complex", "an adduct"], "is_a_saddle": true, "energy_kJ_per_mol": 48.0, "changing_bonds_ang": ["Si–O 2.25"]}, {"between": ["intermediate 1", "an adduct"], "is_a_saddle": true, "energy_kJ_per_mol": 70.5, "changing_bonds_ang": ["O–H 1.27", "O–H 1.16"]}, {"between": ["the products' complex", "an adduct"], "is_a_saddle": true, "energy_kJ_per_mol": 87.0, "changing_bonds_ang": ["Si–O 1.87", "O–H 1.20", "O–H 1.41", "O–H 1.21", "O–H 1.41", "O–H 1.07", "O–H 1.07"]}]}, "starts_in_the_search": 8911, "series": ["Si(OH)₂ in a ring of O and SiH₂, in which what changes is the ring's size", "Si(OH)₂–O in the ring Si(OH)₂O(SiH₂O)₃ with each etchant"], "structures_ang": {"the separate cluster": ["O -2.211 0.746 1.467", "Si -0.635 1.121 1.252", "O -0.137 2.342 2.213", "O -0.339 1.629 -0.256", "Si 0.154 1.433 -1.803", "O 0.907 -0.010 -1.973", "Si 0.904 -1.643 -1.851", "O 0.409 -2.089 -0.355", "Si 0.445 -1.830 1.262", "O 0.181 -0.243 1.573", "H -2.886 1.430 1.338", "H -0.275 2.275 3.170", "H -1.032 1.480 -2.681", "H 1.126 2.494 -2.123", "H -0.047 -2.215 -2.824", "H 2.286 -2.110 -2.078", "H 1.777 -2.171 1.799", "H -0.627 -2.641 1.869"], "the reactants' complex": ["O -1.780 3.642 -0.680", "Si -0.610 2.533 -0.475", "O -0.480 2.022 1.072", "O -1.010 1.299 -1.459", "Si -0.415 0.258 -2.583", "O 0.964 -0.443 -2.020", "Si 2.559 -0.198 -1.674", "O 2.757 1.231 -0.908", "Si 2.473 2.832 -0.731", "O 0.857 3.098 -0.885", "O -2.586 1.035 2.340", "O -1.026 -0.914 3.151", "P -0.059 -1.422 2.025", "O 0.871 -0.225 1.588", "O -1.005 -1.767 0.817", "O 0.778 -2.552 2.495", "O 1.965 -4.114 0.573", "O -3.272 -0.260 0.101", "O 0.083 -3.067 -1.072", "H -1.782 4.446 -0.138", "H -1.303 1.786 1.585", "H -0.108 1.005 -3.819", "H -1.410 -0.806 -2.781", "H 3.318 -0.177 -2.940", "H 2.986 -1.285 -0.779", "H 3.150 3.592 -1.798", "H 2.920 3.230 0.616", "H -3.252 1.480 2.886", "H -3.049 0.630 1.556", "H -1.656 -0.162 2.909", "H 0.407 0.635 1.379", "H -0.574 -2.295 0.033", "H 1.588 -3.613 1.337", "H 1.842 -5.049 0.793", "H -2.501 -0.843 0.271", "H -2.972 0.324 -0.614", "H 0.513 -2.360 -1.587", "H 0.819 -3.524 -0.585"], "saddle 1": ["O -1.186 1.226 0.955", "Si 0.253 1.374 0.078", "O 0.739 2.837 -0.548", "O 1.197 0.030 -0.124", "Si 2.111 -0.785 -1.191", "O 2.450 0.152 -2.497", "Si 2.236 1.434 -3.486", "O 0.650 1.819 -3.619", "Si -0.794 1.820 -2.830", "O -0.676 1.034 -1.400", "O 1.219 -2.526 1.548", "O -3.419 -2.705 -0.530", "P -2.321 -1.692 -0.020", "O -3.101 -0.380 0.354", "O -1.521 -1.401 -1.330", "O -1.505 -2.222 1.109", "O -1.339 -0.636 3.392", "O 1.183 1.662 1.639", "O 1.245 -0.326 3.031", "H -1.092 1.162 1.919", "H 1.385 3.327 -0.020", "H 3.397 -1.138 -0.555", "H 1.405 -1.991 -1.665", "H 2.979 2.593 -2.948", "H 2.723 1.064 -4.830", "H -1.754 1.056 -3.656", "H -1.242 3.218 -2.671", "H 1.298 -3.320 2.099", "H 0.264 -2.476 1.308", "H -3.826 -3.254 0.163", "H -2.446 0.357 0.607", "H -1.181 -0.439 -1.412", "H -1.484 -1.248 2.632", "H -1.662 -1.108 4.175", "H 1.259 0.626 2.372", "H 0.894 2.410 2.184", "H 0.284 -0.418 3.317", "H 1.378 -1.138 2.450"], "intermediate 1": ["O 0.271 2.380 1.403", "Si -0.460 1.312 0.328", "O -1.003 0.356 1.786", "O 0.408 -0.061 -0.148", "Si 1.896 -0.233 -0.844", "O 1.737 -0.350 -2.470", "Si 0.711 -0.049 -3.717", "O 0.135 1.479 -3.608", "Si -0.215 2.699 -2.557", "O 0.068 2.256 -1.029", "O 1.020 -3.122 1.723", "O -3.089 -1.060 -0.787", "P -2.495 -2.225 0.097", "O -2.539 -1.736 1.591", "O -0.957 -2.344 -0.285", "O -3.198 -3.500 -0.116", "O 2.402 1.117 2.761", "O -2.088 1.325 -0.139", "O 0.807 -0.895 3.017", "H 0.648 3.152 0.953", "H -1.462 0.917 2.430", "H 2.749 0.922 -0.506", "H 2.466 -1.501 -0.357", "H 1.472 -0.181 -4.973", "H -0.418 -1.000 -3.655", "H -1.653 3.024 -2.737", "H 0.637 3.856 -2.902", "H 1.847 -3.211 1.224", "H 0.323 -3.054 1.040", "H -2.772 -0.134 -0.555", "H -1.971 -0.905 1.739", "H -0.451 -1.481 -0.245", "H 3.168 1.082 2.168", "H 1.729 1.662 2.290", "H 0.030 -0.402 2.525", "H -2.319 1.916 -0.872", "H 0.981 -1.761 2.502", "H 1.585 -0.247 2.925"], "saddle 2": ["O -1.169 1.325 0.964", "Si 0.306 1.390 0.152", "O 0.763 2.772 -0.649", "O 1.157 -0.001 -0.079", "Si 2.098 -0.834 -1.107", "O 2.483 0.101 -2.403", "Si 2.267 1.352 -3.429", "O 0.674 1.701 -3.603", "Si -0.779 1.764 -2.847", "O -0.706 0.982 -1.388", "O 1.174 -2.517 1.519", "O -3.474 -2.681 -0.318", "P -2.335 -1.636 0.049", "O -3.136 -0.356 0.536", "O -1.572 -1.264 -1.222", "O -1.522 -2.235 1.155", "O -1.281 -0.781 3.466", "O 1.226 1.701 1.625", "O 1.219 -0.430 3.031", "H -1.092 1.366 1.930", "H 1.433 3.309 -0.204", "H 3.364 -1.194 -0.437", "H 1.393 -2.032 -1.602", "H 2.980 2.538 -2.914", "H 2.778 0.955 -4.757", "H -1.750 1.004 -3.660", "H -1.197 3.166 -2.683", "H 1.286 -3.328 2.038", "H 0.209 -2.478 1.300", "H -4.022 -2.443 -1.086", "H -2.495 0.400 0.705", "H -1.141 -0.118 -1.331", "H -1.460 -1.344 2.670", "H -1.507 -1.328 4.234", "H 1.284 0.445 2.477", "H 0.972 2.478 2.145", "H 0.236 -0.514 3.318", "H 1.334 -1.235 2.405"], "intermediate 2": ["O -1.167 1.342 0.962", "Si 0.318 1.405 0.194", "O 0.733 2.755 -0.664", "O 1.088 -0.005 -0.113", "Si 2.119 -0.808 -1.081", "O 2.549 0.150 -2.345", "Si 2.307 1.372 -3.400", "O 0.704 1.651 -3.611", "Si -0.772 1.774 -2.920", "O -0.782 1.011 -1.438", "O 1.157 -2.523 1.475", "O -3.542 -2.721 -0.186", "P -2.367 -1.669 0.073", "O -3.163 -0.379 0.576", "O -1.662 -1.336 -1.221", "O -1.529 -2.235 1.186", "O -1.256 -0.760 3.450", "O 1.259 1.690 1.625", "O 1.242 -0.482 3.027", "H -1.107 1.355 1.930", "H 1.418 3.313 -0.268", "H 3.353 -1.134 -0.342", "H 1.466 -2.018 -1.616", "H 2.959 2.595 -2.890", "H 2.858 0.973 -4.709", "H -1.737 1.035 -3.757", "H -1.148 3.186 -2.759", "H 1.287 -3.351 1.963", "H 0.184 -2.481 1.281", "H -4.090 -2.528 -0.967", "H -2.527 0.379 0.709", "H -1.161 0.040 -1.390", "H -1.448 -1.330 2.658", "H -1.497 -1.290 4.225", "H 1.327 0.386 2.490", "H 1.038 2.469 2.157", "H 0.251 -0.544 3.310", "H 1.338 -1.283 2.386"], "saddle 3": ["O -1.158 1.363 0.984", "Si 0.334 1.424 0.252", "O 0.695 2.751 -0.651", "O 1.025 0.003 -0.136", "Si 2.143 -0.758 -1.044", "O 2.645 0.250 -2.241", "Si 2.329 1.392 -3.367", "O 0.716 1.543 -3.607", "Si -0.784 1.734 -2.980", "O -0.893 1.021 -1.487", "O 1.135 -2.532 1.419", "O -3.597 -2.718 -0.112", "P -2.394 -1.682 0.091", "O -3.161 -0.369 0.584", "O -1.711 -1.395 -1.220", "O -1.547 -2.236 1.206", "O -1.226 -0.736 3.438", "O 1.302 1.677 1.643", "O 1.271 -0.544 3.019", "H -1.117 1.349 1.954", "H 1.405 3.315 -0.309", "H 3.329 -1.082 -0.231", "H 1.541 -1.959 -1.652", "H 2.893 2.681 -2.916", "H 2.926 0.963 -4.646", "H -1.731 1.027 -3.867", "H -1.106 3.165 -2.863", "H 1.283 -3.377 1.871", "H 0.155 -2.487 1.254", "H -4.148 -2.541 -0.894", "H -2.517 0.380 0.710", "H -1.230 0.057 -1.433", "H -1.440 -1.314 2.657", "H -1.492 -1.238 4.223", "H 1.380 0.326 2.506", "H 1.126 2.459 2.187", "H 0.275 -0.580 3.302", "H 1.343 -1.334 2.357"], "the products' complex": ["O -0.528 0.912 1.364", "Si -1.517 1.380 0.171", "O -1.752 0.317 -1.033", "O -2.976 1.683 0.830", "Si -4.331 0.981 1.428", "O -4.452 -0.569 0.913", "Si -3.706 -1.993 0.602", "O -2.230 -1.991 1.291", "Si -0.858 -2.533 1.991", "O 0.424 -2.395 0.966", "O 0.048 -1.609 -1.610", "O 1.888 -0.151 0.947", "P 2.719 0.253 -0.231", "O 3.305 1.694 -0.154", "O 3.953 -0.697 -0.346", "O 1.908 0.223 -1.578", "O -0.903 2.796 -0.418", "O 5.583 -0.350 -2.325", "O 1.665 3.639 0.042", "H 0.387 0.580 1.184", "H -1.100 -0.388 -1.265", "H -5.502 1.723 0.923", "H -4.263 1.003 2.903", "H -3.578 -2.165 -0.858", "H -4.528 -3.068 1.196", "H -1.018 -3.974 2.277", "H -0.608 -1.745 3.215", "H 0.141 -2.111 -0.764", "H -0.066 -2.257 -2.322", "H 1.003 -1.586 1.013", "H 2.630 2.472 -0.092", "H 4.580 -0.542 -1.134", "H 1.229 -0.520 -1.655", "H -1.267 3.162 -1.239", "H 5.129 -0.385 -3.183", "H 5.993 0.530 -2.297", "H 1.857 4.329 -0.611", "H 0.737 3.353 -0.142"], "saddle 4": ["O -1.066 1.172 0.970", "Si 0.408 1.270 0.166", "O 0.816 2.665 -0.635", "O 1.317 -0.091 -0.089", "Si 2.198 -0.767 -1.282", "O 2.693 0.379 -2.349", "Si 2.311 1.531 -3.447", "O 0.685 1.660 -3.607", "Si -0.751 1.636 -2.817", "O -0.596 0.829 -1.378", "O 0.900 -2.689 1.940", "O -3.541 -2.666 -0.309", "P -2.383 -1.658 0.104", "O -3.157 -0.315 0.448", "O -1.492 -1.395 -1.109", "O -1.706 -2.232 1.311", "O -1.399 -0.539 3.462", "O 1.317 1.592 1.640", "O 1.145 -0.449 3.168", "H -1.009 1.151 1.939", "H 1.474 3.225 -0.199", "H 3.403 -1.374 -0.684", "H 1.395 -1.777 -2.001", "H 2.884 2.817 -3.004", "H 2.851 1.128 -4.761", "H -1.701 0.845 -3.624", "H -1.233 3.011 -2.607", "H -0.018 -2.579 1.584", "H 1.446 -2.986 1.198", "H -4.000 -2.448 -1.139", "H -2.483 0.404 0.641", "H -1.046 -0.253 -1.279", "H -1.606 -1.187 2.742", "H -1.759 -0.917 4.279", "H 1.293 0.376 2.557", "H 1.048 2.374 2.147", "H 0.147 -0.435 3.412", "H 1.214 -1.305 2.610"]}, "run_times": ["search by a learned potential (OrbMol-v2) plus a model of solvation (38 atoms): 807 s on 32 vCPUs (AMD EPYC).", "convergence of saddles, with the descents to their ends, by B3LYP-D4 in C-PCM water, in PySCF, 7 runs (38 atoms): 1,147 to 2,276 s each on 16 vCPUs (AMD EPYC).", "relaxation of the lowest candidates by B3LYP-D4 in C-PCM water, in PySCF, 5 runs (38 atoms): 194 to 1,392 s each on 16 vCPUs (AMD EPYC, Intel Xeon).", "vibrations by B3LYP-D4 in C-PCM water, in PySCF, 16 runs (38 atoms): 1,130 to 2,015 s each on 32 vCPUs (AMD EPYC, Intel Xeon).", "search by a learned potential (OrbMol-v2) plus a model of solvation, 3 runs (18 to 21 atoms): 283 to 636 s each on 16 vCPUs (AMD EPYC, Intel Xeon).", "relaxation of the lowest candidates by B3LYP-D4 in C-PCM water, in PySCF, 3 runs (18 to 21 atoms): 182 to 342 s each on 8 vCPUs (AMD EPYC).", "vibrations by B3LYP-D4 in C-PCM water, in PySCF, 3 runs (18 to 21 atoms): 242 to 513 s each on 16 vCPUs (AMD EPYC).", "search by a learned potential (OrbMol-v2) plus a model of solvation (3 atoms): 10 s on 4 vCPUs (AMD EPYC).", "relaxation of the lowest candidates by B3LYP-D4 in C-PCM water, in PySCF (3 atoms): 17 s on 4 vCPUs (AMD EPYC).", "vibrations by B3LYP-D4 in C-PCM water, in PySCF (3 atoms): 7 s on 4 vCPUs (AMD EPYC).", "def2-TZVPD single points in PySCF, in four functionals in SMD water, and in ωB97M-V also in C-PCM and a vacuum, 8 runs (38 atoms): 850 to 1,308 s each on 16 vCPUs (AMD EPYC, Intel Xeon).", "ωB97M-V/def2-QZVPPD single point in SMD water, in PySCF, 8 runs (38 atoms): 219 to 561 s each on 60 vCPUs (AMD EPYC, Intel Xeon).", "def2-TZVPD single points in PySCF, in four functionals in SMD water, and in ωB97M-V also in C-PCM and a vacuum, 4 runs (3 to 21 atoms): 18 to 651 s each on 4 vCPUs (AMD EPYC, Intel Xeon).", "ωB97M-V/def2-QZVPPD single point in SMD water, in PySCF, 2 runs (18 to 20 atoms): 176 to 187 s each on 8 vCPUs (AMD EPYC)."]}